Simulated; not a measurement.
{"formula": "Zr4AuGe", "space_group": "P4/mcc", "property": "orbital make-up of the electronic states", "method": {"name": "r²SCAN, with Löwdin's projections of the states", "program": "our DFT code", "known_error": "In our tests on 61 crystals, our DFT code and VASP agreed within 0.05 eV on a centre and 1 point on a share nine times in ten, but another choice of orbitals often changes a share by 10 to 60% of itself, and typically moves a centre by 0.1 eV, or by 0.3 for an early metal's d and 0.7 for a metal's p."}, "notes": ["Our DFT code projects the states on free atoms' orbitals, made orthogonal by Löwdin's method, and our own script averages over energy, so counts and shares are approximate.", "A shell's centre is the mean energy of the middle 80% of its filled states, over all its element's atoms, and its marks are the means around their 10% and 90% points. Its count includes its share of the bonds, so a formally empty shell has one too.", "Energies are from the Fermi level, and states are counted down to −12 eV, or −17 for Zr 4d, Ge 4s and Ge 4p. A shell may have gaps between its marks, so its centre is a mean and needn't be a level. Weight in a distant band can pull a mark far out, and the centre too.", "Densities of states are of both spins, and are converged to about 5%, except beside narrow peaks and in dips. Those at the Fermi level are averaged over about 0.1 eV, so beside a steep edge they take in its tail.", "The rest of the states lies in shells that aren't named, such as most elements' outer s, or in no orbital, as between the atoms. Most metals' empty p shells aren't projected on, so their neighbours' counts and shares take in part of that weight.", "These states are calculated without spin–orbit coupling, which would split Au 5d."], "structure": {"cell": {"a": 6.707, "c": 5.513}, "sites": [["Zr", "8m", 0.1587, 0.3485, 0], ["Au", "2a", 0, 0, 0.25], ["Ge", "2c", 0.5, 0.5, 0.25]], "relaxed_in": "r²SCAN", "starting_structure": "a calculated one from the Alexandria database"}, "values": {"filled_shells": {"Zr 4d": {"electrons_per_atom": 3.1, "centre_eV": -1.36, "lower_mark_eV": -4.7, "upper_mark_eV": -0.3}, "Au 5d": {"electrons_per_atom": 9.4, "centre_eV": -5.51, "lower_mark_eV": -6.5, "upper_mark_eV": -4.1}, "Ge 4s": {"electrons_per_atom": 1.3, "centre_eV": -8.85, "lower_mark_eV": -10.5, "upper_mark_eV": -4.7}, "Ge 4p": {"electrons_per_atom": 3.0, "centre_eV": -2.88, "lower_mark_eV": -5.7, "upper_mark_eV": -1.0}}, "states_at_the_fermi_level_per_eV_per_atom": 0.93, "mean_states_per_eV_per_atom_in_ranges_from_the_fermi_level": {"−1.5 to 0 eV": 1.12, "−0.3 to 0 eV": 0.98, "0 to 0.3 eV": 0.74, "0 to 1.5 eV": 0.72}, "shares_at_the_fermi_level_percent": {"Zr 4d": 81, "Au 5d": 3, "Ge 4p": 2, "Ge 4s": 1, "the rest": 13}, "states_at_the_fermi_level_per_eV_per_atom_of_its_element": {"Zr 4d": 1.14, "Au 5d": 0.17, "Ge 4s": 0.029, "Ge 4p": 0.14}}, "ground_state": {"method": "r²SCAN", "program": "our DFT code", "energy_above_hull_meV_per_atom": 48, "magnetic_order": "none"}, "notes_on_the_results": {"notes": ["Within 1.5 eV of the Fermi level the density of states, per eV and atom and averaged over about 0.1 eV, is highest (1.61) at −0.70 eV. It stays above half of that from −1.18 to +0.13 eV. Within 1.5 eV of the Fermi level it is lowest (0.45) at +0.55 eV."]}, "run_times": {"this_property": ["Our DFT code, r²SCAN single point with density of states (12 atoms, 252 k-points, 1,200-point k-mesh for the density of states): 33 s on 16 vCPUs (Intel Xeon)."]}}